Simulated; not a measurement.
{"formula": "Sr2MgRh4P3", "space_group": "P-4m2", "property": "orbital make-up of the electronic states", "method": {"name": "r²SCAN, with Löwdin's projections of the states", "program": "our DFT code", "known_error": "In our tests on 61 crystals, our DFT code and VASP agreed within 0.05 eV on a centre and 1 point on a share nine times in ten, but another choice of orbitals often changes a share by 10 to 60% of itself, and typically moves a centre by 0.1 eV, or by 0.3 for an early metal's d and 0.7 for a metal's p."}, "notes": ["Our DFT code projects the states on free atoms' orbitals, made orthogonal by Löwdin's method, and our own script averages over energy, so counts and shares are approximate.", "A shell's centre is the mean energy of the middle 80% of its filled states, over all its element's atoms, and its marks are the means around their 10% and 90% points. Its count includes its share of the bonds, so a formally empty shell has one too.", "Energies are from the Fermi level, and states are counted down to −12 eV, or −17 for P 3p. A shell may have gaps between its marks, so its centre is a mean and needn't be a level. Weight in a distant band can pull a mark far out, and the centre too.", "Densities of states are of both spins, and are converged to about 5%, except beside narrow peaks and in dips. Those at the Fermi level are averaged over about 0.1 eV, so beside a steep edge they take in its tail.", "The rest of the states lies in shells that aren't named, such as most elements' outer s, or in no orbital, as between the atoms. Most metals' empty p shells aren't projected on, so their neighbours' counts and shares take in part of that weight.", "The empty d shell of Sr is projected on for the shares, and not for the counts.", "The d shell of Sr is wide enough to take in part of the neighbours' states, so its weight at the Fermi level can be too high."], "structure": {"cell": {"a": 4.113, "c": 10.217}, "sites": [["Sr", "2g", 0, 0.5, 0.2508], ["Mg", "1a", 0, 0, 0], ["Rh", "1c", 0.5, 0.5, 0.5], ["Rh", "1d", 0, 0, 0.5], ["Rh", "2g", 0, 0.5, 0.8549], ["P", "1b", 0.5, 0.5, 0], ["P", "2g", 0, 0.5, 0.6281]], "relaxed_in": "r²SCAN", "starting_structure": "a calculated one from the Alexandria database"}, "values": {"filled_shells": {"Rh 4d": {"electrons_per_atom": 8.6, "centre_eV": -2.81, "lower_mark_eV": -5.2, "upper_mark_eV": -1.2}, "P 3p": {"electrons_per_atom": 3.8, "centre_eV": -4.29, "lower_mark_eV": -5.9, "upper_mark_eV": -0.8}}, "states_at_the_fermi_level_per_eV_per_atom": 0.41, "mean_states_per_eV_per_atom_in_ranges_from_the_fermi_level": {"−1.5 to 0 eV": 0.52, "−0.3 to 0 eV": 0.68, "0 to 0.3 eV": 0.31, "0 to 1.5 eV": 0.45}, "shares_at_the_fermi_level_percent": {"Rh 4d": 44, "P 3p": 27, "Sr 4d": 15, "the rest": 13}, "states_at_the_fermi_level_per_eV_per_atom_of_its_element": {"Sr 4d": 0.32, "Rh 4d": 0.45, "P 3p": 0.37}}, "ground_state": {"method": "r²SCAN", "program": "our DFT code", "energy_above_hull_meV_per_atom": 101, "magnetic_order": "none"}, "notes_on_the_results": {"notes": ["Within 1.5 eV of the Fermi level the density of states, per eV and atom and averaged over about 0.1 eV, is highest (0.77) at −0.15 eV. It stays above half of that from −0.68 to +0.03 eV. Within 1.5 eV of the Fermi level it is lowest (0.30) at +0.15 eV."]}, "run_times": {"this_property": ["Our DFT code, r²SCAN single point with density of states, 2 runs (10 atoms, 324 k-points, 1,792-point k-mesh for the density of states): 27 to 68 s each on 16 vCPUs.", "Of these, the runs added for the analysis of the shells (methods run: r²SCAN) used 7.2 vCPU-minutes.", "Of these, the runs added for the analysis of the Fermi level (methods run: r²SCAN) used 18 vCPU-minutes.", "A calculation may also rest on runs that weren't added for it."]}}